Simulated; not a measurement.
{"formula": "ZrPt3", "space_group": "P6_3/mmc", "property": "orbital make-up of the electronic states", "method": {"name": "r²SCAN, with Löwdin's projections of the states", "program": "our DFT code", "known_error": "In our tests on 61 crystals, our DFT code and VASP agreed within 0.05 eV on a centre and 1 point on a share nine times in ten, but another choice of orbitals often changes a share by 10 to 60% of itself, and typically moves a centre by 0.1 eV, or by 0.3 for an early metal's d and 0.7 for a metal's p."}, "notes": ["Our DFT code projects the states on free atoms' orbitals, made orthogonal by Löwdin's method, and our own script averages over energy, so counts and shares are approximate.", "A shell's centre is the mean energy of the middle 80% of its filled states, over all its element's atoms, and its marks are the means around their 10% and 90% points. Its count includes its share of the bonds, so a formally empty shell has one too.", "Energies are from the Fermi level, and states are counted down to −12 eV, or −17 for Zr 4d. A shell may have gaps between its marks, so its centre is a mean and needn't be a level. Weight in a distant band can pull a mark far out, and the centre too.", "Densities of states are of both spins, and are converged to about 5%, except beside narrow peaks and in dips. Those at the Fermi level are averaged over about 0.1 eV, so beside a steep edge they take in its tail.", "The rest of the states lies in shells that aren't named, such as most elements' outer s, or in no orbital, as between the atoms. Most metals' empty p shells aren't projected on, so their neighbours' counts and shares take in part of that weight.", "These states are calculated without spin–orbit coupling, which would split Pt 5d.", "The remaining notes are on the crystal's structure and ground state.", "A crystal with this formula and space group has been made, but this one began from another, predicted structure, and needn't have the same arrangement of atoms."], "structure": {"cell": {"a": 5.688, "c": 4.653}, "sites": [["Zr", "2c", "1/3", "2/3", 0.25], ["Pt", "6h", 0.8359, 0.6718, 0.25]], "relaxed_in": "r²SCAN", "starting_structure": "a calculated one from the Open Quantum Materials Database"}, "values": {"filled_shells": {"Zr 4d": {"electrons_per_atom": 2.9, "centre_eV": -3.65, "lower_mark_eV": -6.4, "upper_mark_eV": -1.0}, "Pt 5d": {"electrons_per_atom": 9.0, "centre_eV": -3.7, "lower_mark_eV": -5.9, "upper_mark_eV": -1.4}}, "states_at_the_fermi_level_per_eV_per_atom": 0.18, "mean_states_per_eV_per_atom_in_ranges_from_the_fermi_level": {"−1.5 to 0 eV": 0.62, "−0.3 to 0 eV": 0.14, "0 to 0.3 eV": 0.31, "0 to 1.5 eV": 0.5}, "shares_at_the_fermi_level_percent": {"Pt 5d": 56, "Zr 4d": 11, "the rest": 33}, "states_at_the_fermi_level_per_eV_per_atom_of_its_element": {"Zr 4d": 0.083, "Pt 5d": 0.13}}, "ground_state": {"method": "r²SCAN", "program": "our DFT code", "energy_above_hull_meV_per_atom": 21, "magnetic_order": "none"}, "notes_on_the_results": {"notes": ["Within 1.5 eV of the Fermi level the density of states, per eV and atom and averaged over about 0.1 eV, is highest (1.42) at +1.45 eV. Within 1.5 eV of the Fermi level it is lowest (0.11) at −0.10 eV.", "The remaining notes are on the crystal's structure and ground state.", "The crystal lies 21 meV per atom above another structure of this formula, one from the Materials Project in space group P6_3/mmc too but with its atoms arranged differently."]}, "run_times": {"this_property": ["Our DFT code, r²SCAN single point with density of states (8 atoms, 392 k-points, 2,366-point k-mesh for the density of states): 69 s on 4 vCPUs (Intel Xeon)."]}}